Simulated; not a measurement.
{"title": "Oxidant's insertion, on α-cristobalite SiO₂(101) with 4.9 single silanols per nm²: first InMe₃ binds at O–H and loses Me as CH₄; and in this step O₃ enters the grafted atom's bond to Me", "sort": "oxidant's insertion", "process": "Steps of this sort occur in a co-reactant's half-cycle of atomic layer deposition. These molecules and this surface are one of many combinations that were calculated for comparison, and need not be a working process.", "equation": "O–InMe₂* + O₃ → O–InMe(OOOMe)*", "notation": "A star marks what is bound to the surface. The atoms before a grafted atom count the surface's hydrogens that its ligands have taken, and it may be bonded to more. Me is methyl.", "surface": "α-cristobalite SiO₂(101) with 4.9 single silanols per nm², carrying the product of O–H* + InMe₃ → O–InMe₂* + CH₄. Its In atom is bonded to one O and one OH of the face's own", "molecules": ["InMe₃, trimethylindium (TMIn)", "O₃, ozone"], "series": [{"series": "on several surfaces: first InMe₃ binds at X–H and loses Me as CH₄; and in this step O₃ enters the grafted atom's bond to Me", "what_changes": "the surface", "here": "α-cristobalite SiO₂(101) with 4.9 single silanols per nm²"}, {"series": "on α-cristobalite SiO₂(101) with 4.9 single silanols per nm²: first MMe₃ binds at O–H and loses Me as CH₄; and in this step O₃ enters the grafted atom's bond to Me", "what_changes": "the central atom M", "here": "In"}, {"series": "on α-cristobalite SiO₂(101) with 4.9 single silanols per nm²: first InL₃ binds at O–H and loses L as HL; and in this step O₃ enters the grafted atom's bond to L", "what_changes": "the ligand L", "here": "Me"}, {"series": "on α-cristobalite SiO₂(101) with 4.9 single silanols per nm²: first a precursor of In binds at O–H and loses Me as CH₄; and in this step O₃ enters the grafted atom's bond to Me", "what_changes": "the rest of the precursor", "here": "InMe₃"}], "method": {"slab": "The slab was cut from the bulk crystal, with two sheets of tetrahedra. Its lowest layers are held at the bulk's places, and their cut bonds are capped with H. Its top was annealed with the learned potential PET-MAD-S 1.6, and r²SCAN+rVV10 then chose among several forms. The cell has r²SCAN+rVV10's own lattice constants. For this record DFT relaxed all but the 40 held atoms of the slab's 120 (InSi₃₂C₂H₂₁O₆₄), in a periodic cell of 12.86 by 12.86 Å at 99° (1.63 nm²) that is 27.5 Å high.", "dft": "Plane-wave PAW DFT in our DFT code, with a cutoff of 540 eV (around which the plane waves fade out), the Γ point alone, Gaussian smearing of 0.01 eV and a dipole correction. Each gas is one molecule in a box, at the same cutoff. Structures were converged on r²SCAN+rVV10's own forces, to 0.03 eV/Å unless a doubt says otherwise, by our optimiser, in which a learned potential only chooses the next point. Each energy is then a single point with a search for lower electronic states, magnetic ones included. The values in HSE06-D3(BJ), rev-vdW-DF2, RPBE and ωB97M-V are such single points on r²SCAN+rVV10's structures, and not those methods' own minima or saddles. RPBE has no dispersion term, so can put a state that dispersion binds, as it does a large adsorbed molecule, far too high.", "search": "Paths were searched with the potential PET-MAD (PET-MAD-S 1.6, learned from r²SCAN without spin), with D3(BJ) added. From 2 choices of reacting atoms it relaxed 267 poses with the bonds half made, tried to climb from 37 of them to saddles, and drove the bonds from 20 other starts, and found 25 paths, repeats included. A second learned potential made 154 further searches for saddles and relaxed 200 poses of the adsorbed gas. 5 of the lowest paths were then tried in DFT. The record gives one that runs downhill from the gas if there is one, and otherwise the lowest, preferring those without side reactions. Each saddle has a negative curvature in DFT, and was followed down on both sides. A lower path, or another reaction altogether, may exist. Any barrier between the gas and the path's start wasn't searched for in DFT.", "clusters": "A value “on a cluster” is the slab's in ωB97M-V, plus the named method's less ωB97M-V's on C2H11InO5Si, which is cut from each structure around the reacting atoms, with H on its 4 cut bonds. A gas is its own cluster. Those runs are our DFT code's, all-electron and scalar-relativistic, with the functionals in x2c-TZVPPall with added diffuse functions, and with no counterpoise correction. CCSD(T) is on restricted Hartree–Fock orbitals, with a frozen core and frozen natural orbitals, in x2c-TZVPPall, and MP2 adds the step to x2c-QZVPPall with diffuse functions, without extrapolating. Whatever the cluster leaves out, such as most of a molecule's binding by dispersion, stays the hybrid's.", "zero_point_terms": "They are harmonic, from the vibrations of 15 atoms at and around the reacting bonds, with all the others held. Each is for r²SCAN+rVV10's own states, and needn't suit a method whose value is between others."}, "known_errors": ["This sort of step hasn't been checked against measurements. Where 17 of our saddles' energies from the gas were set against experiments, mostly for small molecules on silicon and metals, r²SCAN+rVV10 was off by 0.38 eV on average (70% of their mean size), and too low in 16. On the same structures the error was 0.30 eV (55%) in rev-vdW-DF2, 0.28 eV (51%) in RPBE.", "In 97 random steps of this kind, searched with one potential, a second search with twice the tries found a path more than 0.1 eV lower, or one with no barrier, in 16, where barriers averaged 0.9 eV. Three slower ones hadn't ended, and neither search can find a mechanism that wasn't among its routes.", "On our structures, mostly of non-metals, VASP's single points repeated 133 of r²SCAN+rVV10's barriers to 0.008 eV on average (1% of their mean size), and 159 reaction energies to 0.012 eV (1%). A finer k-mesh moved such values by under 0.01 eV on average (under 1%), and by 0.17 eV at most.", "Energies are electronic ones, extrapolated to no smearing, with no zero-point, thermal or entropy terms and no spin–orbit coupling. They hold for this slab and coverage, and the slab's size wasn't varied for this case."], "doubts": ["Ozone is partly a diradical, which one determinant describes poorly, so its barriers are less sure than the others'.", "Some of these results are doubtful; see the notes after them."], "reacting_bonds": {"site_and_mechanism": "with an end oxygen going to each atom", "bonds_to_form": ["In112–O121", "C117–O123"], "bonds_to_break": ["In112–C117"]}, "outcome": "One saddle was found on the path.", "values": [{"quantity": "barrier", "definition": "The energy of the saddle less that of the path's start.", "eV": {"r²SCAN+rVV10": 0.04, "CCSD(T) on a cluster": null, "HSE06-D3(BJ)": 0.07, "rev-vdW-DF2": 0.0, "RPBE": 0.1, "ωB97M-V": 0.07}, "agreement": "The slab's 4 methods with dispersion span 0.07 eV.", "zero_point_term_to_add_eV": {"r²SCAN+rVV10": 0.0}}, {"quantity": "saddle's energy from the gas", "definition": "The energy of the saddle less that of the reactants apart. It's negative where the saddle lies below the gas's level.", "eV": {"r²SCAN+rVV10": -0.58, "CCSD(T) on a cluster": null, "HSE06-D3(BJ)": -0.3, "rev-vdW-DF2": -0.25, "RPBE": 0.02, "ωB97M-V": -0.26}, "agreement": "The slab's 4 methods with dispersion agree on the sign, and span 0.33 eV, or 57% of r²SCAN+rVV10's value.", "zero_point_term_to_add_eV": {"r²SCAN+rVV10": -0.03}}, {"quantity": "reverse barrier", "definition": "The energy of the saddle less that of the path's end.", "eV": {"r²SCAN+rVV10": 2.13, "CCSD(T) on a cluster": null, "HSE06-D3(BJ)": 2.34, "rev-vdW-DF2": 2.14, "RPBE": 1.88, "ωB97M-V": 2.58}, "agreement": "The slab's 4 methods with dispersion span 0.45 eV, or 21% of r²SCAN+rVV10's value.", "zero_point_term_to_add_eV": {"r²SCAN+rVV10": -0.19}}, {"quantity": "adsorption energy, with the surface already a radical", "definition": "The energy of the path's start less that of the reactants apart. In that state the surface already has unpaired spins, so the gas isn't merely adsorbed. Only places near the reacting sites were searched.", "eV": {"r²SCAN+rVV10": -0.63, "CCSD(T) on a cluster": null, "HSE06-D3(BJ)": -0.37, "rev-vdW-DF2": -0.25, "RPBE": -0.08, "ωB97M-V": -0.33}, "agreement": "The slab's 4 methods with dispersion agree on the sign, and span 0.38 eV, or 60% of r²SCAN+rVV10's value. RPBE, without dispersion, has the same sign as r²SCAN+rVV10.", "zero_point_term_to_add_eV": {"r²SCAN+rVV10": -0.03}}, {"quantity": "reaction energy", "definition": "The energy of the path's end less that of the reactants apart. It's negative where the step releases energy. The product is the minimum in which this path ends, and may not be the lowest.", "eV": {"r²SCAN+rVV10": -2.71, "CCSD(T) on a cluster": null, "HSE06-D3(BJ)": -2.64, "rev-vdW-DF2": -2.39, "RPBE": -1.86, "ωB97M-V": -2.84}, "agreement": "The slab's 4 methods with dispersion agree on the sign, and span 0.45 eV, or 17% of r²SCAN+rVV10's value. RPBE, without dispersion, has the same sign as r²SCAN+rVV10.", "zero_point_term_to_add_eV": {"r²SCAN+rVV10": 0.16}}, {"quantity": "reaction energy to the lowest product found", "definition": "The same equation's energy, to the lowest product of a separate search over sites and conformers, which a learned potential proposed and DFT relaxed. No path to that product was calculated. This case's series take this value. Its route or site, before it relaxed: with an end oxygen going to each atom. In it In112 is bonded to O98, O121, C113, O104 and O123; C117 is bonded to H119, H118, H120 and O123; O121 is bonded to O122 and In112; O123 is bonded to C117, O122 and In112.", "eV": {"r²SCAN+rVV10": -3.04, "HSE06-D3(BJ)": -2.93, "rev-vdW-DF2": -2.68, "RPBE": -2.14, "ωB97M-V": -3.18}, "agreement": "The slab's 4 methods with dispersion agree on the sign, and span 0.50 eV, or 16% of r²SCAN+rVV10's value. RPBE, without dispersion, has the same sign as r²SCAN+rVV10."}], "rate_constants": {"about": "log₁₀ of rates in s⁻¹ over one saddle at one site, by harmonic transition-state theory. Each takes its method's energies, and r²SCAN+rVV10's quantum vibrations of the atoms that the zero-point terms cover, with those under 50 cm⁻¹ raised to that. The spread is that of the methods with dispersion. It isn't the whole error, since tunnelling, other paths, anharmonic motion and the other atoms' entropy are left out. None is given where a barrier is too low for the theory, or from a molecule that the method binds by under 3kT. They haven't been checked against measurements, and aren't rates of growth or etching.", "tables": [{"of": "From the gas over the saddle. It's for a free site and an ideal gas at 1 Torr, and holds while adsorbed molecules mostly desorb again. None is given where they would mostly fill the site.", "rates": [{"celsius": 400, "log10_per_second": {"r²SCAN+rVV10": null, "HSE06-D3(BJ)": null, "rev-vdW-DF2": 4.7, "RPBE": 2.7, "ωB97M-V": 4.8}}]}, {"of": "From the path's start over the saddle. The molecule can desorb instead, so this doesn't rank gases by how readily they react.", "rates": [{"celsius": 100, "log10_per_second": {"r²SCAN+rVV10": 12.0, "HSE06-D3(BJ)": 11.6, "rev-vdW-DF2": null, "RPBE": 11.1, "ωB97M-V": 11.6}}, {"celsius": 200, "log10_per_second": {"r²SCAN+rVV10": null, "HSE06-D3(BJ)": 11.8, "rev-vdW-DF2": null, "RPBE": null, "ωB97M-V": 11.8}}, {"celsius": 300, "log10_per_second": {"r²SCAN+rVV10": null, "HSE06-D3(BJ)": 12.0, "rev-vdW-DF2": null, "RPBE": null, "ωB97M-V": 11.9}}, {"celsius": 400, "log10_per_second": {"r²SCAN+rVV10": 12.2, "HSE06-D3(BJ)": 12.1, "rev-vdW-DF2": null, "RPBE": null, "ωB97M-V": 12.0}}]}, {"of": "Backwards from the path's end over the saddle.", "rates": [{"celsius": 100, "log10_per_second": {"r²SCAN+rVV10": -12.0, "HSE06-D3(BJ)": -14.9, "rev-vdW-DF2": -12.2, "RPBE": -8.7, "ωB97M-V": -18.1}, "spread_in_decades": 6.1}, {"celsius": 200, "log10_per_second": {"r²SCAN+rVV10": -6.2, "HSE06-D3(BJ)": -8.5, "rev-vdW-DF2": -6.4, "RPBE": -3.6, "ωB97M-V": -11.1}, "spread_in_decades": 4.9}, {"celsius": 300, "log10_per_second": {"r²SCAN+rVV10": -2.5, "HSE06-D3(BJ)": -4.3, "rev-vdW-DF2": -2.6, "RPBE": -0.3, "ωB97M-V": -6.5}, "spread_in_decades": 4.0}, {"celsius": 400, "log10_per_second": {"r²SCAN+rVV10": 0.2, "HSE06-D3(BJ)": -1.4, "rev-vdW-DF2": 0.1, "RPBE": 2.0, "ωB97M-V": -3.2}, "spread_in_decades": 3.4}]}]}, "notes": ["CCSD(T) on a cluster gave no energy for the arriving gas, the path's start and the saddle. A closed shell or a doublet on the cluster can't stand for the slab's spin."], "states": {"about": "All of these are r²SCAN+rVV10's, unless a key names another method. An atom's number is its place in the cell, and a bonded neighbour is any atom within about 1.3 times the sum of the covalent radii, which at a saddle can be a mere contact. Energies count from the surface before the step, with any arriving gas far away. An imaginary wavenumber is from DFT's curvature along a direction that the optimiser's model gave, so its size is a lower limit. Atoms' moments are Hirshfeld's. A slab's gap and edges are those of the whole thin slab at its k-points, surface states and underside included, so they aren't the material's own. Where a molecule has no bound empty level, its LUMO is a state of its box. The dipole is the whole cell's, and is positive where its positive end is on top.", "in_order": [{"state": "the surface before the step", "is": "a minimum", "lengths_Å": {"In112–C117": 2.14}, "bonded_neighbours_Å": {"In112": "O98 2.12, O104 2.43, C117 2.14, C113 2.14", "C117": "H120 1.09, H118 1.09, H119 1.09, In112 2.14"}, "bader_charges_e": {"In112": 1.44, "C117": -0.37}, "gap_eV": {"r²SCAN+rVV10": 5.18, "HSE06-D3(BJ)": 5.9}, "band_edges_from_the_vacuum_eV": {"r²SCAN+rVV10": {"highest_filled": -6.58, "lowest_empty": -1.4}, "HSE06-D3(BJ)": {"highest_filled": -7.12, "lowest_empty": -1.22}}, "dipole_e_Å": 0.18}, {"state": "the arriving gas", "is": "a molecule of O₃", "bonded_neighbours_Å": {"O121": "O122 1.27", "O123": "O122 1.27"}, "bader_charges_e": {"O121": -0.1, "O123": -0.1}, "moments_muB": {"molecule": 0.0, "O121": 0.34, "O123": -0.34}, "homo_lumo_gap_eV": {"r²SCAN+rVV10": 2.37, "HSE06-D3(BJ)": 4.42}}, {"state": "the path's start", "is": "a minimum", "energy_eV": -0.63, "lengths_Å": {"In112–O121": 2.17, "C117–O123": 3.04, "In112–C117": 2.48}, "bonded_neighbours_Å": {"In112": "O98 2.00, O121 2.17, O123 2.51, C113 2.14, C117 2.48", "C117": "H118 1.08, H120 1.09, H119 1.09, In112 2.48", "O121": "O122 1.42, In112 2.17", "O123": "O122 1.29, In112 2.51"}, "bader_charges_e": {"In112": 1.6, "C117": -0.23, "O121": -0.55, "O123": -0.26, "sum over the atoms from the gas": -0.71}, "moments_muB": {"cell": 0.0, "C117": 0.59, "O123": -0.42, "O122": -0.39, "In112": 0.11}, "gap_eV": {"r²SCAN+rVV10": 2.1, "HSE06-D3(BJ)": 3.11}, "dipole_e_Å": 0.55, "other_bonds_since_the_reactants": "In112–O123 formed, and O104–In112 parted"}, {"state": "the saddle", "is": "a saddle", "energy_eV": -0.58, "lengths_Å": {"In112–O121": 2.19, "C117–O123": 2.57, "In112–C117": 2.76}, "angles_deg": {"C117–In112–O121": 87, "In112–C117–O123": 52}, "imaginary_wavenumber_per_cm": 107, "bonded_neighbours_Å": {"In112": "O98 2.01, O121 2.19, O123 2.34, C113 2.13", "C117": "H118 1.08, H120 1.08, H119 1.08", "O121": "O122 1.41, In112 2.19", "O123": "O122 1.31, In112 2.34"}, "bader_charges_e": {"In112": 1.61, "C117": -0.13, "O121": -0.55, "O123": -0.31, "sum over the atoms from the gas": -0.76}, "moments_muB": {"cell": 0.0, "C117": 0.59, "O122": -0.34, "O123": -0.33, "O121": -0.12}, "gap_eV": {"r²SCAN+rVV10": 1.98, "HSE06-D3(BJ)": 3.02}, "dipole_e_Å": 0.45, "other_bonds_since_the_reactants": "O104–In112 parted"}, {"state": "the path's end", "is": "a minimum", "energy_eV": -2.71, "lengths_Å": {"In112–O121": 2.13, "C117–O123": 1.44, "In112–C117": 3.3}, "bonded_neighbours_Å": {"In112": "O98 2.00, O121 2.13, O123 2.37, C113 2.12", "C117": "H120 1.09, H118 1.09, H119 1.09, O123 1.44", "O121": "O122 1.43, In112 2.13", "O123": "C117 1.44, O122 1.47, In112 2.37"}, "bader_charges_e": {"In112": 1.63, "C117": 0.46, "O121": -0.63, "O123": -0.63, "sum over the atoms from the gas": -1.31}, "gap_eV": {"r²SCAN+rVV10": 4.46, "HSE06-D3(BJ)": 5.9}, "dipole_e_Å": 0.33, "other_bonds_since_the_reactants": "In112–O123 formed, and O104–In112 parted"}]}, "structures": {"about": "Positions in Å of the reacting groups and the atoms that hold them, with the vacuum along +z. The slab is periodic in its plane, so two bonded atoms may be printed a cell apart. The minima and saddles are r²SCAN+rVV10's.", "the path's start": "O98 1.21 11.37 13.78; In112 0.85 11.28 15.74; C113 0.90 9.50 16.91; C117 2.80 12.70 16.32; H118 2.86 12.63 17.40; H119 3.47 12.09 15.71; H120 2.41 13.61 15.88; O121 -0.54 12.93 15.50; O122 -0.62 13.46 16.81; O123 0.06 12.73 17.63", "the saddle": "O98 1.25 11.32 13.78; In112 0.13 10.94 15.40; C113 -0.74 9.07 15.92; C117 2.41 12.05 16.51; H118 2.55 11.90 17.57; H119 2.82 11.33 15.80; H120 2.23 13.05 16.14; O121 -0.71 12.96 15.40; O122 -0.51 13.26 16.76; O123 -0.01 12.21 17.36", "the path's end": "O98 1.20 11.15 13.88; In112 -0.39 11.15 15.09; C113 -1.73 9.74 15.92; C117 2.14 12.67 16.56; H118 2.40 13.45 17.28; H119 2.78 11.80 16.68; H120 2.21 13.04 15.53; O121 -0.54 13.26 15.35; O122 -0.15 13.27 16.73; O123 0.82 12.18 16.85"}, "notes_on_the_results": {"doubts": ["In the path's start the surface's own atoms have moments of 0.9 μB in all, where they had almost none. So an electron has already passed, or a bond has opened, and any value that counts from that state isn't from the unreacted gas."]}, "run_times": ["search for the lowest product with the learned potential PET-MAD and D3(BJ), 2 runs (123 to 125 atoms): 573 to 670 s each on 16 vCPUs (AMD EPYC).", "first guesses at the step's saddles with the learned potential PET-MAD and D3(BJ), 2 runs (123 to 125 atoms): 369 to 511 s each on 16 vCPUs (AMD EPYC, Intel Xeon).", "relaxations with a learned potential, and not DFT, 3 runs (120 to 123 atoms): 33 to 40 s each on one shared H100.", "checks of the proposed structures with the learned potential PET-MAD and D3(BJ), 3 runs (123 to 125 atoms): 30 to 302 s each on 8 vCPUs (AMD EPYC, Intel Xeon).", "r²SCAN+rVV10 relaxation in our DFT code, with the learned potential PET-MAD choosing the steps, 14 runs (112 to 123 atoms): 32 to 442 s each on 16 vCPUs (AMD EPYC).", "r²SCAN+rVV10 single point in our DFT code, with a search for lower electronic states, 17 runs (112 to 123 atoms): 43 to 326 s each on 16 vCPUs (AMD EPYC).", "r²SCAN+rVV10 relaxation of a molecule in our DFT code, with the learned potential PET-MAD choosing the steps, 3 runs (3 to 13 atoms): 18 to 55 s each on 8 vCPUs (AMD EPYC).", "r²SCAN+rVV10 single point of a molecule in our DFT code, with a search for lower electronic states, 3 runs (3 to 13 atoms): 23 to 55 s each on 8 vCPUs (AMD EPYC).", "search for the step's paths with the learned potential PET-MAD and D3(BJ) (123 atoms): 4,804 s on 16 vCPUs (AMD EPYC).", "searches for saddles and their ends with a learned potential, and not DFT, 3 runs (123 atoms): 47 to 832 s each on one shared H100.", "turning groups about their bonds, with no energies: 3 s on 4 vCPUs (AMD EPYC).", "r²SCAN+rVV10 search for saddles and their ends in our DFT code, with the learned potential PET-MAD choosing the steps (123 atoms): 13,137 s on 16 vCPUs (AMD EPYC).", "rev-vdW-DF2 single point in our DFT code, with a search for lower electronic states, 2 runs (120 to 123 atoms): 63 to 64 s each on 16 vCPUs (AMD EPYC).", "RPBE single point in our DFT code, with a search for lower electronic states, 2 runs (120 to 123 atoms): 33 to 44 s each on 16 vCPUs (AMD EPYC).", "HSE06-D3(BJ) single point in our DFT code, with a search for lower electronic states, 2 runs (120 to 123 atoms): 14 to 15 s each on one H200.", "ωB97M-V single point in our DFT code, with a search for lower electronic states, 2 runs (120 to 123 atoms): 32 to 38 s each on one H200.", "rev-vdW-DF2 single point of a molecule in our DFT code, with a search for lower electronic states (3 atoms): 19 s on 8 vCPUs (AMD EPYC).", "RPBE single point of a molecule in our DFT code, with a search for lower electronic states (3 atoms): 10 s on 8 vCPUs (AMD EPYC).", "HSE06-D3(BJ) single point of a molecule in our DFT code, with a search for lower electronic states (3 atoms): 12 s on 8 vCPUs (AMD EPYC).", "ωB97M-V single point of a molecule in our DFT code, with a search for lower electronic states (3 atoms): 31 s on 8 vCPUs (AMD EPYC).", "rev-vdW-DF2 single points on 3 structures in our DFT code, with a search for lower electronic states (123 atoms): 468 s on 16 vCPUs (AMD EPYC).", "RPBE single points on 3 structures in our DFT code, with a search for lower electronic states (123 atoms): 275 s on 16 vCPUs (AMD EPYC).", "HSE06-D3(BJ) single points on 3 structures in our DFT code, with a search for lower electronic states (123 atoms): 55 s on one H200.", "ωB97M-V single points on 3 structures in our DFT code, with a search for lower electronic states (123 atoms): 113 s on one H200.", "r²SCAN+rVV10 force constants by finite differences in our DFT code, 4 runs (120 to 123 atoms): 858 to 3,236 s each on 16 vCPUs (AMD EPYC, Intel Xeon).", "r²SCAN+rVV10 force constants by finite differences in our DFT code (3 atoms): 103 s on 8 vCPUs (AMD EPYC).", "single points of a molecule or a capped cluster in HSE06-D3(BJ), ωB97M-V, r²SCAN+rVV10, in a triple-zeta basis, in our DFT code, 2 runs (17 to 20 atoms): 18 to 23 s each on 8 vCPUs (AMD EPYC).", "CCSD(T) of a molecule or a capped cluster in a triple-zeta basis, with MP2 in a quadruple-zeta one, in our DFT code (17 atoms): 51 s on 16 vCPUs (AMD EPYC).", "CCSD(T) of a molecule or a capped cluster in a triple-zeta basis, with MP2 in a quadruple-zeta one, in our DFT code (20 atoms): 72 s on 32 vCPUs (AMD EPYC)."]}